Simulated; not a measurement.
{"formula": "SrPbBr4", "space_group": "C2/m", "property": "band gap", "method": {"name": "HSE06, without phonons or spin–orbit coupling, but for the values that name the coupling", "program": "dft", "known_error": "In our tests on ten halides of Tl or Pb, HSE06 without spin–orbit coupling missed the measured gap by 0.3 eV on average, either way."}, "notes": ["HSE06's band edges were sought on its k-mesh, at points where the ground state's bands lie at or near their edges, and where its own levels pointed to a narrower gap. So a place that symmetry doesn't fix is usually taken from those bands, and is only rough.", "The change that spin–orbit coupling makes to the gap is from HSE06 made self-consistent with it.", "In our tests on five halides of Tl or Pb, HSE06's gap with the coupling was 0.4 to 1.0 eV narrower than the measured one.", "Coordinates of k are in the reciprocal axes of the conventional cell."], "values": {"band_gap_eV": 3.92, "gap_type": "indirect", "valence_top_at": "near k = (0, 0.33, 0)", "conduction_bottom_at": "zone-boundary point k = (1, 0, 0)", "least_direct_gap_eV": 4.03, "least_direct_gap_at": "zone-boundary point k = (1, 0, −0.5)", "band_gap_with_spin_orbit_eV": 3.4, "least_direct_gap_with_spin_orbit_eV": 3.48}, "structure": {"cell": {"a": 14.62, "b": 4.475, "c": 7.766, "beta": 122.17}, "sites": [["Sr", "2a", 0, 0, 0], ["Pb", "2d", 0, 0.5, 0.5], ["Br", "4i", 0.1307, 0, 0.4646], ["Br", "4i", 0.371, 0, 0.0388]], "relaxed_in": "r²SCAN+rVV10", "starting_structure": "a calculated one from the Alexandria database"}, "ground_state": {"method": "r²SCAN+rVV10", "program": "dft", "energy_above_hull_meV_per_atom": 50, "band_gap_eV": 3.43, "band_gap_with_spin_orbit_eV": 2.92, "magnetic_order": "none"}, "run_times": {"this_property": ["HSE06 single point with band energies, 2 runs (6 atoms): 9 s (36 k-points, bands at 4 k-points) and 9 s (30 k-points, bands at 2 k-points) on 16 vCPUs (AMD EPYC).", "HSE06+SOC single point with band energies (6 atoms, 30 k-points, bands at 2 k-points): 35 s on 16 vCPUs (AMD EPYC).", "Together these used 14 vCPU-minutes."]}}